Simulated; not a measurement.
{"series": "Selective deposition: Mn(iPr-amd)₂ [bis(N,N'-diisopropylacetamidinato)manganese] on a layer of each inhibitor on bare TiN(100)", "what_changes": "the inhibitor", "about": "These values are gathered from the members' own records, and the series may have further members that aren't given here. A pair of members is compared in the methods that have both. The methods disagree on it if two put it in opposite orders, each by more than any stated margin, and it's otherwise too close to tell if one is within that margin. Signs are counted likewise. A percentage is null where the mean size is within the margin. Agreement between methods doesn't show that they're right.", "quantities": [{"quantity": "the whole precursor's adsorption energy on the full layer, in eV", "methods_and_checks": ["Plane-wave PAW DFT on slabs in the DFT code. Learned potentials proposed the structures, r²SCAN+rVV10 converged them, and any other method is a single point on those. Energies have no zero-point terms. Each member has the fastest of its searched reactions, by transition-state theory at 250 °C and 10 Pa, so the sort can change along the series. A product can fall back until its by-product leaves, or until a further step uses it up, which is assumed to take a second. An H atom that splits off an arriving molecule on a metal is assumed not to return. The layer is one packing in a small periodic cell, on an ideal slab, and a missing molecule repeats in every cell. A real layer has a range of gaps, and boundaries and dirt, and can spread aside to make room. A co-reactant can also change it, as by hydrolysing a silane's remaining ligands. So these numbers don't say whether a real film grows. No barrier in a layer has been checked against a measurement. Forty cases on layers were searched again, from another seed and with twice the effort. In r²SCAN+rVV10, 76 bound states moved by 0.06 eV on average (5% of the binding), and three were lower by 0.2 to 0.9 eV. 126 reactions' tops moved by 0.15 eV (13% of their mean distance from the gas's level): 12 were lower by 0.2 to 1.3 eV, and 14 higher by 0.2 to 1.0. So the fastest rate at 250 °C moved over a hundredfold on 17 of 75 faces. Both searches share their potentials and their rules for sites, and can miss the same path. These are calculated steps on ideal slabs, and no forecast of whether or where a film grows, even where the methods agree. A rule that we built on such steps called 22 of 50 published cases of selective deposition rightly (44%), where always saying “no selectivity” gets 25."], "members": [{"member": "aniline", "r²SCAN+rVV10": -0.72, "rev-vdW-DF2": -0.62, "optB88-vdW": -0.99}]}, {"quantity": "the energy of the fastest reaction's top on the full layer, from the reactants, in eV"}, {"quantity": "the whole precursor's adsorption energy on the layer with one molecule missing, in eV", "methods_and_checks": ["Plane-wave PAW DFT on slabs in the DFT code. Learned potentials proposed the structures, r²SCAN+rVV10 converged them, and any other method is a single point on those. Energies have no zero-point terms. Each member has the fastest of its searched reactions, by transition-state theory at 250 °C and 10 Pa, so the sort can change along the series. A product can fall back until its by-product leaves, or until a further step uses it up, which is assumed to take a second. An H atom that splits off an arriving molecule on a metal is assumed not to return. The layer is one packing in a small periodic cell, on an ideal slab, and a missing molecule repeats in every cell. A real layer has a range of gaps, and boundaries and dirt, and can spread aside to make room. A co-reactant can also change it, as by hydrolysing a silane's remaining ligands. So these numbers don't say whether a real film grows. No barrier in a layer has been checked against a measurement. Forty cases on layers were searched again, from another seed and with twice the effort. In r²SCAN+rVV10, 76 bound states moved by 0.06 eV on average (5% of the binding), and three were lower by 0.2 to 0.9 eV. 126 reactions' tops moved by 0.15 eV (13% of their mean distance from the gas's level): 12 were lower by 0.2 to 1.3 eV, and 14 higher by 0.2 to 1.0. So the fastest rate at 250 °C moved over a hundredfold on 17 of 75 faces. Both searches share their potentials and their rules for sites, and can miss the same path. These are calculated steps on ideal slabs, and no forecast of whether or where a film grows, even where the methods agree. A rule that we built on such steps called 22 of 50 published cases of selective deposition rightly (44%), where always saying “no selectivity” gets 25."], "members": [{"member": "aniline", "r²SCAN+rVV10": -0.92, "rev-vdW-DF2": -0.79, "optB88-vdW": -1.19}]}, {"quantity": "the energy of the fastest reaction's top on the layer with one molecule missing, from the reactants, in eV"}]}